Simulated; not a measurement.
{"formula": "C9H6BrNO", "space_group": "P2_1/c", "property": "orbital make-up of the electronic states", "method": {"name": "r²SCAN+rVV10, with Löwdin's projections of the states", "program": "our DFT code", "known_error": "In our tests on 61 crystals, our DFT code and VASP agreed within 0.05 eV on a centre and 1 point on a share nine times in ten, but another choice of orbitals often changes a share by 10 to 60% of itself, and typically moves a centre by 0.1 eV, or by 0.3 for an early metal's d and 0.7 for a metal's p."}, "notes": ["Our DFT code projects the states on free atoms' orbitals, made orthogonal by Löwdin's method, and our own script averages over energy, so counts and shares are approximate.", "A shell's centre is the mean energy of the middle 80% of its filled states, over all its element's atoms, and its marks are the means around their 10% and 90% points. Its count includes its share of the bonds, so a formally empty shell has one too.", "What a shell has below the lowest energy that is counted, as in the 2s bands of N, O and F, is left out, so its count can be short.", "Energies are from the valence-band top, and states are counted down to −12 eV. A shell may have gaps between its marks, so its centre is a mean and needn't be a level. Weight in a distant band can pull a mark far out, and the centre too.", "The shares of the highest filled and the lowest empty state are means over any states that are degenerate with them. Those within 0.3 eV can differ, since a flatter band nearby can outweigh that state.", "The rest of the states lies in shells that aren't named, such as most elements' outer s, or in no orbital, as between the atoms.", "These states are calculated without spin–orbit coupling, which would split Br 4p.", "The remaining notes are on the crystal's structure and ground state.", "In a crystal of molecules, the gap in r²SCAN+rVV10 was typically 35 to 45% narrower than by G₀W₀ in our tests."], "structure": {"cell": {"a": 10.287, "b": 13.04, "c": 5.845, "beta": 95.95}, "sites": [["C", "4e", 0.0372, 0.1196, 0.4104], ["C", "4e", 0.0732, 0.1505, 0.6374], ["C", "4e", 0.099, 0.6229, 0.1817], ["C", "4e", 0.134, 0.0875, 0.2753], ["C", "4e", 0.2036, 0.1519, 0.7253], ["C", "4e", 0.2124, 0.641, 0.0855], ["C", "4e", 0.2647, 0.0882, 0.362], ["C", "4e", 0.2982, 0.1213, 0.5862], ["C", "4e", 0.3101, 0.6332, 0.2723], ["H", "4e", -0.0007, 0.1742, 0.7457], ["H", "4e", 0.107, 0.0605, 0.102], ["H", "4e", 0.2316, 0.1778, 0.8994], ["H", "4e", 0.2251, 0.6549, 0.9073], ["H", "4e", 0.3386, 0.0615, 0.2568], ["H", "4e", 0.4145, 0.6418, 0.2722], ["O", "4e", 0.1269, 0.6066, 0.4102], ["N", "4e", 0.2623, 0.6127, 0.4666], ["Br", "4e", 0.4758, 0.1234, 0.7111]], "relaxed_in": "r²SCAN+rVV10", "starting_structure": "a measured one from the Crystallography Open Database"}, "values": {"filled_shells": {"C 2p": {"electrons_per_atom": 2.8, "centre_eV": -4.85, "lower_mark_eV": -9.7, "upper_mark_eV": -1.1}, "H 1s": {"electrons_per_atom": 0.7, "centre_eV": -6.12, "lower_mark_eV": -10.0, "upper_mark_eV": -3.3}, "O 2p": {"electrons_per_atom": 4.1, "centre_eV": -5.4, "lower_mark_eV": -9.9, "upper_mark_eV": -2.0}, "N 2p": {"electrons_per_atom": 3.3, "centre_eV": -3.52, "lower_mark_eV": -9.1, "upper_mark_eV": -0.8}, "Br 4p": {"electrons_per_atom": 5.0, "centre_eV": -2.28, "lower_mark_eV": -5.5, "upper_mark_eV": -1.0}}, "shares_within_0.3_eV_of_the_valence_band_top_percent": {"C 2p": 69, "N 2p": 16, "Br 4p": 15, "the rest": 1}, "shares_within_0.3_eV_of_the_conduction_band_bottom_percent": {"C 2p": 74, "N 2p": 12, "O 2p": 7, "Br 4p": 2, "the rest": 4}, "shares_of_the_highest_filled_state_percent": {"C 2p": 71, "Br 4p": 19, "N 2p": 9, "the rest": 1}, "shares_of_the_lowest_empty_state_percent": {"C 2p": 74, "N 2p": 11, "O 2p": 8, "Br 4p": 2, "H 1s": 1, "the rest": 4}}, "ground_state": {"method": "r²SCAN+rVV10", "program": "our DFT code", "energy_above_hull_meV_per_atom": 389, "magnetic_order": "none"}, "notes_on_the_results": {"notes": ["The remaining notes are on the crystal's structure and ground state.", "Its volume ends 10% smaller and its cell's b ends 7% shorter than in the measured structure from which it began. The calculation leaves out thermal and zero-point expansion."]}, "run_times": {"this_property": ["Our DFT code, r²SCAN+rVV10 single point with density of states (72 atoms, 45 k-points, 300-point k-mesh for the density of states): 4.3 min on 16 vCPUs (Intel Xeon)."]}}